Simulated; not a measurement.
{"formula": "Ta4ZnGe", "space_group": "P4/mcc", "property": "Bader charges", "method": {"name": "r²SCAN, with Bader's analysis of the density", "program": "our DFT code", "known_error": "In our tests on over 100 crystals, our DFT code's and VASP's mean charges of an element differed by 0.01 e in the median, and by about 0.3 e at most, in perchlorates, where our DFT code's match a calculation with all the electrons."}, "notes": ["A Bader charge is not an oxidation state: in a salt it's usually smaller, and in an alloy it also counts how the atoms share the space.", "Our own script averages the atoms' charges, and gives any maximum of the density on a bond between two like atoms of a non-metal or metalloid to those atoms.", "Electrons between the atoms, as in an electride, count as an atom's unless the density has a maximum there.", "The values leave out spin–orbit coupling."], "values": {"mean_charges_e": {"Ta": 0.61, "Zn": -1.13, "Ge": -1.32}, "mean_basin_volumes_Å3": {"Ta": 16.9, "Zn": 14.9, "Ge": 17.2}}, "structure": {"cell": {"a": 6.24, "c": 5.112}, "sites": [["Ta", "8m", 0.1554, 0.3408, 0], ["Zn", "2a", 0, 0, 0.25], ["Ge", "2c", 0.5, 0.5, 0.25]], "relaxed_in": "r²SCAN", "starting_structure": "a calculated one from the Alexandria database"}, "ground_state": {"method": "r²SCAN", "program": "our DFT code", "energy_above_hull_meV_per_atom": 56, "magnetic_order": "none"}, "run_times": {"this_property": ["Our DFT code, r²SCAN single point with Bader charges (12 atoms, 432 k-points): 70 s on 4 vCPUs (Intel Xeon)."]}}